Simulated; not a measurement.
{"formula": "YRu3B2", "space_group": "P6/mmm", "property": "surface energy and work function", "of": {"face": "(1 1 -2 0)", "termination": "half a plane of Ru, with YRuB2 at 1.37 Å beneath it as cut"}, "method": {"name": "r²SCAN on a slab", "program": "dft", "known_error": "In our r²SCAN tests, work functions were 0.2 eV too low on average and up to 0.7 (37 faces of 16 crystals), and five elements' mean surface energies within 21% of measurement; compounds' are untested."}, "notes": ["The surface stress is rough: in our test on one face of a metal, it went from 0.8 to 1.9 N/m with the mesh and the thickness.", "The cut leaves half of one plane on each side, and a face that ends in a whole plane can have very different values.", "The cut breaks 27.9 Y–Ru (3.13 Å), 14.0 Ru–B (2.19 Å), 14.0 Ru–Ru (2.74 Å) and 14.0 Y–B (3.16 Å) bonds per nm², for the two new faces together.", "The slab is bare and stoichiometric. A learned potential (PET-OMat) chose its cut and starting positions, from which r²SCAN relaxed it. A reconstruction may have been missed, and no other thickness was tried."], "caution": "Some of these results are doubtful; see the notes after them.", "structure": {"cell": {"a": 5.476, "c": 3.019}, "sites": [["Y", "1a", 0, 0, 0], ["Ru", "3g", 0.5, 0, 0.5], ["B", "2c", "1/3", "2/3", 0]], "relaxed_in": "r²SCAN", "starting_structure": "a measured one from the Crystallography Open Database", "slab": {"atoms": 30, "thickness_A": 13.7, "surface_cell": {"a": 3.02, "b": 9.48, "gamma": 90.0}}}, "values": {"surface_energy_J_per_m2": 2.31, "work_function_eV": 3.94, "tensile_surface_stress_averaged_over_directions_N_per_m": 1.1, "outer_atoms_move_out_from_slab_middle_A": {"Ru": -0.03}}, "ground_state": {"method": "r²SCAN", "program": "dft", "energy_above_hull_meV_per_atom": 9, "magnetic_order": "none"}, "notes_on_the_results": {"notes": ["The final run, on a finer mesh than the relaxation's, leaves forces of up to 0.12 eV/Å, so the moves are rough.", "Another cut of this face gives 2.5 J/m², as the mean of its two sides."]}, "run_times": {"this_property": ["The learned potential PET-OMat, first guess at the structure, which DFT may not use (6 atoms): 7 s on 4 vCPUs (Intel Xeon).", "The learned potential PET-OMat, screening and relaxations of candidate slabs, 3 runs (at most 112 atoms): from 36 s (1 face) to 3.4 min (11 faces) on 16 vCPUs, summing to 4.8 min.", "r²SCAN relaxation in a fixed cell, 5 runs (cell with vacuum): from 11 s (30 atoms, 49 k-points, 5 steps) to 98 s (60 atoms, 28 k-points, 6 steps) on 16 vCPUs, summing to 4.8 min.", "r²SCAN single point, 6 runs: from 20 s (30 atoms, 100 k-points, cell with vacuum) to 88 s (60 atoms, 60 k-points, cell with vacuum) on 16 vCPUs, summing to 3.9 min.", "r²SCAN single point, 3 runs (6 atoms): from 20 s (2,200 k-points) to 47 s (2,520 k-points) on 4 vCPUs (Intel Xeon), summing to 98 s.", "Together these used 3.7 vCPU-hours.", "These runs were for 5 cuts of its faces together."]}}